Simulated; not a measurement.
{"formula": "Rb2PuHCl6", "space_group": "P-1", "property": "electric field gradients and quadrupole couplings", "method": {"name": "r²SCAN+U (U = 1 eV on Pu)", "program": "dft", "known_error": "In our tests on 74 crystals, none a known magnet or with a U, 83 quadrupole couplings lay typically 10% from the measured ones, but small ones can be far off, and in four salts with nearly degenerate d orbitals Fe's Mössbauer splittings were mostly 1.6 to 3 times too large."}, "notes": ["The gradients are for atoms at rest. Vzz is the tensor's principal value of largest size. A coupling is the size of eQVzz/h, for the isotope's tabulated quadrupole moment Q (Stone, IAEA, INDC(NDS)-0833, 2021). A site's number counts its element's sites in the structure's order.", "Spin–orbit coupling is left out, which can move the gradients at and beside Pu. In our tests it moved some heavy elements' by next to nothing, and Bi's in Bi₂Se₃ by over half.", "The gradients are those of the magnetic state, whose order, uneven filling of the orbitals or slight distortion can give a site a gradient or an asymmetry that the structure's symmetry forbids. Where it makes a site's atoms differ, the largest is given. An NQR line leaves out the hyperfine field of that order, which would split it.", "Our tests had no ²H.", "The remaining notes are on the crystal's structure and ground state.", "With spin–orbit coupling a gap in r²SCAN+U is usually too narrow, so it needn't be nearer the real one than the gap without.", "r²SCAN+U can choose the wrong magnetic order, or give one to a crystal that really has none."], "caution": "The crystal's structure or ground state is in some doubt; see the notes after the results.", "values": {"sites": {"Rb": {"Vzz_1e21_V_per_m2": -1.12, "asymmetry": 0.59, "isotope": "87Rb", "quadrupole_coupling_size_MHz": 3.61, "highest_NQR_line_MHz": 1.91}, "Pu": {"Vzz_1e21_V_per_m2": null}, "H": {"Vzz_1e21_V_per_m2": 0.62, "asymmetry": 0.02, "isotope": "2H", "quadrupole_coupling_size_MHz": 0.043, "highest_NQR_line_MHz": 0.032}, "Cl1": {"Vzz_1e21_V_per_m2": 15.2, "asymmetry": 0.09, "Vzz_axis": "towards a neighbouring H", "isotope": "35Cl", "quadrupole_coupling_size_MHz": 30.1, "highest_NQR_line_MHz": 15.1}, "Cl2": {"Vzz_1e21_V_per_m2": 3.59, "asymmetry": 0.03, "Vzz_axis": "towards a neighbouring Pu", "isotope": "35Cl", "quadrupole_coupling_size_MHz": 7.1, "highest_NQR_line_MHz": 3.55}, "Cl3": {"Vzz_1e21_V_per_m2": 3.6, "asymmetry": 0.21, "Vzz_axis": "towards a neighbouring Pu", "isotope": "35Cl", "quadrupole_coupling_size_MHz": 7.11, "highest_NQR_line_MHz": 3.58}}}, "structure": {"cell": {"a": 6.23, "b": 7.872, "c": 7.832, "alpha": 114.28, "beta": 100.47, "gamma": 109.11}, "sites": [["Rb", "2i", 0.4455, 0.2823, 0.6871], ["Pu", "1a", 0, 0, 0], ["H", "1g", 0, 0.5, 0.5], ["Cl", "2i", 0.1164, 0.3762, 0.3707], ["Cl", "2i", 0.1033, 0.8541, 0.248], ["Cl", "2i", 0.4686, 0.2361, 0.0821]], "relaxed_in": "r²SCAN+U (U = 1 eV on Pu)", "starting_structure": "a calculated one from the Alexandria database"}, "ground_state": {"method": "r²SCAN+U", "program": "dft", "energy_above_hull_meV_per_atom": 81, "magnetic_order": "ferromagnetic", "kind_of_order_is_decided_in_this_method": false}, "notes_on_the_results": {"notes": ["In 10²¹ V/m², Vzz comes out as +47.6 (asymmetry 0.28) at Pu. That isn't given as a value, since the f shell may be partly filled, and this calculation can't be relied on for which of its orbitals are filled.", "By Löwdin's projections, Cl1's p orbital along the axis of Vzz holds 1.59 electrons, and the two across it 1.92 each on average; Cl2's p orbital along the axis of Vzz holds 1.81 electrons, and the two across it 1.89 each on average; Cl3's p orbital along the axis of Vzz holds 1.80 electrons, and the two across it 1.87 each on average. These counts move charge from anions to cations, so they compare only between sites with like neighbours, and to about 0.03 electron. In our tests such counts followed large changes of a gradient, but not always those of about 10%.", "The remaining notes are on the crystal's structure and ground state.", "The ground state's moments on plutonium are the spins alone, without the orbital moments that spin–orbit coupling brings. The real moments on plutonium, and their order, may be quite different, or they may vanish.", "The magnetic order is undecided, since the lowest states are too close to rank with confidence.", "The electrons with a U may settle in several states, and this is the lowest that a search found in this cell."]}, "run_times": {"this_property": ["r²SCAN+U single point with electric field gradients (10 atoms, 160 k-points, spin-polarised): 44 s on 16 vCPUs (Intel Xeon).", "r²SCAN+U single point (10 atoms, 160 k-points, spin-polarised): 1.7 min on 16 vCPUs (Intel Xeon).", "Together these used 39 vCPU-minutes."]}}